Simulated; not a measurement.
{"formula": "AuF3", "space_group": "R-3c", "property": "band gap and magnetic moments under pressure", "method": {"name": "r²SCAN, from cells of slightly less and more volume with the shape and atoms relaxed, at 0 K", "program": "dft", "known_error": "In our tests of r²SCAN on nine mostly stiff crystals without moments, the gap's dE/d ln V was on average 1.0 eV from the measured one and its dE/dP 7 meV per GPa, though a soft crystal's error per GPa can be many times that, and those tests say nothing of a magnet's slopes."}, "notes": ["The slopes leave out spin–orbit coupling, which can change them.", "The remaining notes are on the crystal's structure and ground state.", "r²SCAN can choose the wrong magnetic order, or give one to a crystal that really has none."], "caution": "The crystal's structure or ground state is in some doubt; see the notes after the results.", "values": {"gap_slope_with_pressure_meV_per_GPa": 590, "gap_slope_with_log_volume_eV": -5.35, "least_direct_gap_slope_with_log_volume_eV": -1.97, "log_moment_slope_with_log_volume": -3.94, "hydrostatic_bulk_modulus_GPa": 9.1}, "structure": {"cell": {"a": 5.75, "c": 14.425}, "sites": [["Au", "6b", 0, 0, 0], ["F", "18e", 0.4402, 0, 0.25]], "relaxed_in": "r²SCAN", "starting_structure": "a calculated one from the Alexandria database"}, "ground_state": {"method": "r²SCAN", "program": "dft", "energy_above_hull_meV_per_atom": 115, "band_gap_eV": 0.24, "band_gap_with_spin_orbit_eV": 0.18, "magnetic_order": "antiferromagnetic"}, "notes_on_the_results": {"notes": ["With 0.5% less and more volume (steps of 0.005 in ln V), and the shape and atoms relaxed, in the same magnetic order, the pressure changes by +0.044 and −0.047 GPa, which is a bulk modulus of 9.1 GPa. Each 1% of volume changes a by 0.56% and c by −0.12%.", "The r²SCAN gap changes by +26.4 meV when squeezed and by −27.1 meV when stretched, so dE/d ln V is −5.35 eV and dE/dP is 589.7 meV per GPa.", "The least direct gap changes by +9.7 meV when squeezed and by −9.9 meV when stretched, so its dE/d ln V is −1.97 eV and its dE/dP is 216.6 meV per GPa.", "The integral of the spin density's size, which is 0.20 μB per atom, changes by +1.96% when squeezed and by −1.99% when stretched, so d ln m/d ln V is −3.94.", "The usual steps of 1%, with a looser tolerance on the forces, were set aside, since their modulus differed from that of a first calculation of the elastic constants. The cause may be numerical, but these results may also hold only for small changes of volume.", "The three cells that give the values were all relaxed in the DFT code. The run times, inputs and messages also cover those of the larger steps.", "The remaining notes are on the crystal's structure and ground state.", "The crystal lies 115 meV per atom above another structure of this formula, one from the Materials Project in space group P6_122.", "Without a U, the gap in r²SCAN of a compound with moments on an open d shell can be several times too narrow."]}, "run_times": {"this_property": ["r²SCAN relaxation in a fixed cell, 7 runs (8 atoms, 7×7×7 k-mesh, spin-polarised): from 7 s (1 step) to 32 s (4 steps) on 16 vCPUs, summing to 2.2 min.", "r²SCAN single point with band energies, 3 runs (8 atoms, 7×7×7 k-mesh, spin-polarised): from 17 s (bands at 148 k-points) to 23 s (bands at 177 k-points) on 16 vCPUs (Intel Xeon), summing to 60 s.", "r²SCAN relaxation in a fixed cell, 5 runs (8 atoms, 7×7×7 k-mesh, spin-polarised): from 26 s to 89 s (both of those: 3 steps) on 4 vCPUs (Intel Xeon), summing to 4.8 min.", "r²SCAN single point with band energies, 2 runs (8 atoms, 7×7×7 k-mesh, bands at 177 k-points, spin-polarised): 33 to 36 s each on 4 vCPUs (Intel Xeon).", "Together these used 75 vCPU-minutes."]}}